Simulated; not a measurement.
{"material": "amorphous Ta₅₈Ti₄₂ oxide", "family": "amorphous high-κ oxides", "design": {"base": "Ta", "second": "Ti", "second_percent": 42, "third": null, "third_percent": 0, "fourth": null, "fourth_percent": 0, "nitrogen": 0}, "nominal_atomic_percent": {"O": 69.6, "Ta": 17.63, "Ti": 12.77}, "method": "One cell of this glass, which learned potentials quenched from the melt and DFT then relaxed. One cell's values scatter about the glass's. Springs kept the hot anions from pairing. So fast a quench leaves more disorder than a real glass has, and the composition may really crystallise or unmix. VASP then calculated the cells in r²SCAN+rVV10 at one k-point, without spin. A cell counts as relaxed if no force is over 0.15 eV/Å. A learned potential proposes how the ions follow a strain or a field, and directions in which it slides are pinned. That can leave one cell's modulus a fifth too high. The moduli are Voigt's averages, an upper bound. Neighbours are counted within 1.32 times the cation's usual distance to its three nearest anions, and their means are over the cations. The mean bond length averages each kind of bond's median. The formation energy is from the elements' crystals and molecules, whose runs had their own cutoff and k-meshes, with no correction. The electrons' responses are plain r²SCAN's. The spectrum is of independent electrons on a finer mesh, with the empty bands raised by HSE06's shift. Tauc's line is fitted where α is 30,000 to 200,000 per cm, and no gap is given where it ends well below the cells' lowest transitions. The index is at 633 nm, from ε∞ in a finite field, with that spectrum's dispersion.", "check_against_measurements": {"summary": "Against measurements on dense films and bulk glasses of oxides and oxynitrides, this method's mean error, and its root-mean-square error in a change, were: density 1% low and 5% (45 cases); Young's modulus 18% low and 21% (29 cases); index 1% high and 3% (34 cases); dielectric constant κ 3% low and 37% (76 cases); Tauc gap 13% low and 23% (31 cases, and 1 with no value). Over amorphous materials of all sorts, they were 1% high and 2% for 50 bond lengths, and 1% high and 13% for 53 coordination numbers. No formation energy or thermal conductivity was compared.", "properties": {"density": {"bar": "met", "least_change_taken_as_resolved": "12%"}, "Young's modulus": {"bar": "missed, with an error in a change of 21% (23% among films), against a bar of 11% and 64% for predicting no change", "least_change_taken_as_resolved": "26%"}, "refractive index": {"bar": "missed, with an error in a change of 4.1% among films, against a bar of 3.5% and 19% for predicting no change", "least_change_taken_as_resolved": "7%"}, "dielectric constant κ": {"bar": "missed, with an error in a change of 37% (45% among films), against a bar of 15% and 90% for predicting no change", "least_change_taken_as_resolved": "57%"}, "Tauc gap": {"bar": "missed, with an error in a change of 23%, against a bar of 9% and 39% for predicting no change", "least_change_taken_as_resolved": "26%"}, "mean bond length": {"bar": "missed, with an error in a change of 2.7% among films, against a bar of 2% and 22% for predicting no change", "least_change_taken_as_resolved": "4%"}, "mean coordination number": {"bar": "missed, with an error in a change of 13% (15% among films), against a bar of 10% and 69% for predicting no change", "least_change_taken_as_resolved": "17%"}}}, "atoms_in_the_cell": {"O": 71, "Ta": 18, "Ti": 13}, "density_g_per_cm3": 6.399, "youngs_modulus_gpa": 112.373, "mean_coordination": 5.71, "mean_bond_length_angstrom": 1.952, "formation_energy_ev_per_atom": -3.108, "bulk_modulus_gpa": 92.243, "shear_modulus_gpa": 43.322, "failures": [], "structure_from_the_learned_potential": {"cubic_cell_side_angstrom": 10.998, "positions_angstrom": {"O": [[7.558, 3.687, 10.322], [10.718, 5.533, 8.893], [8.028, 7.938, 1.365], [6.672, 10.48, 8.099], [3.949, 5.842, 1.54], [0.823, 3.627, 5.694], [9.467, 5.842, 2.842], [5.438, 9.596, 4.976], [9.223, 5.92, 5.721], [0.052, 2.821, 3.066], [2.415, 9.283, 5.71], [7.946, 5.974, 9.083], [4.402, 8.272, 7.591], [6.828, 8.008, 6.712], [1.349, 0.32, 9.646], [7.13, 5.437, 4.252], [10.244, 7.357, 10.776], [1.815, 1.561, 7.465], [8.33, 10.392, 2.663], [0.694, 9.401, 0.485], [9.817, 1.742, 1.006], [10.38, 2.526, 9.077], [1.592, 1.175, 4.731], [1.767, 2.921, 10.539], [9.609, 10.749, 8.532], [10.811, 8.327, 5.104], [4.131, 10.949, 6.892], [4.246, 1.287, 3.6], [3.765, 1.798, 9.038], [7.915, 3.679, 7.54], [1.924, 4.029, 8.106], [5.157, 4.479, 10.705], [3.062, 7.619, 3.18], [1.051, 5.818, 4.264], [1.146, 6.609, 1.875], [1.94, 4.046, 1.862], [0.693, 10.457, 6.894], [10.295, 0.414, 4.187], [8.228, 8.527, 9.481], [4.995, 9.838, 2.208], [7.087, 4.972, 1.621], [4.719, 7.027, 5.115], [2.821, 8.125, 0.349], [6.504, 5.458, 6.848], [5.26, 3.429, 8.122], [5.038, 3.63, 2.722], [3.218, 4.532, 4.343], [10.652, 4.035, 0.174], [3.688, 5.075, 6.785], [10.691, 8.75, 2.606], [9.311, 10.209, 0.195], [2.428, 10.061, 2.682], [2.463, 5.791, 10.145], [1.598, 8.636, 8.587], [7.139, 1.993, 1.561], [1.497, 6.635, 6.639], [9.113, 3.233, 4.857], [1.971, 1.284, 1.491], [3.661, 2.36, 5.982], [10.21, 1.634, 6.519], [6.864, 10.319, 0.258], [8.644, 9.755, 5.707], [4.421, 1.792, 0.82], [6.211, 3.152, 5.165], [3.436, 10.616, 10.94], [5.429, 7.728, 0.042], [8.153, 1.208, 10.186], [6.049, 7.598, 2.802], [8.565, 7.793, 4.144], [5.17, 6.084, 8.905], [9.926, 7.915, 7.48]], "Ta": [[1.724, 8.422, 1.936], [1.035, 8.424, 6.661], [1.125, 4.548, 9.697], [2.475, 5.519, 2.777], [5.456, 9.641, 6.867], [3.735, 0.356, 2.077], [4.249, 6.234, 10.734], [8.01, 10.367, 9.45], [9.456, 6.994, 9.104], [9.568, 9.785, 4.041], [10.979, 0.984, 8.004], [7.792, 4.213, 5.641], [6.635, 4.51, 8.735], [2.349, 0.306, 6.119], [1.976, 9.6, 10.156], [9.257, 2.818, 10.532], [6.017, 3.498, 1.2], [4.939, 6.48, 6.91]], "Ti": [[7.646, 6.312, 2.81], [4.58, 2.975, 4.437], [2.967, 1.483, 10.545], [6.291, 8.779, 1.202], [0.74, 2.655, 1.46], [10.839, 2.259, 4.791], [10.225, 6.506, 4.289], [1.927, 4.972, 5.794], [8.196, 0.513, 1.2], [3.514, 3.008, 7.67], [9.702, 8.636, 0.951], [8.494, 7.955, 6.066], [4.741, 8.317, 3.82]]}}, "structure_relaxed_by_dft": {"cubic_cell_side_angstrom": 10.918, "positions_angstrom": {"O": [[7.483, 3.733, 10.302], [10.581, 5.375, 8.663], [7.968, 7.873, 1.402], [6.717, 10.305, 8.11], [3.97, 5.8, 1.54], [0.757, 3.567, 5.676], [9.368, 5.723, 2.834], [5.44, 9.548, 4.935], [9.164, 5.85, 5.723], [0.048, 2.908, 3.056], [2.496, 9.271, 5.554], [7.833, 6.034, 8.989], [4.371, 8.254, 7.546], [6.766, 7.912, 6.656], [1.381, 0.299, 9.562], [7.029, 5.401, 4.285], [10.258, 7.057, 10.705], [1.825, 1.573, 7.415], [8.064, 10.331, 2.74], [0.652, 9.209, 0.32], [9.724, 1.813, 1.019], [10.367, 2.528, 9.017], [1.549, 1.188, 4.638], [1.756, 2.893, 10.418], [9.626, 10.626, 8.52], [10.797, 8.238, 4.969], [4.159, 10.907, 6.894], [4.19, 1.236, 3.622], [3.796, 1.752, 8.985], [7.874, 3.677, 7.558], [1.934, 4.027, 7.983], [5.105, 4.484, 10.575], [2.982, 7.561, 3.128], [1.049, 5.718, 4.261], [1.092, 6.524, 1.911], [1.989, 4.033, 1.806], [0.767, 10.392, 6.812], [10.201, 0.401, 4.038], [8.459, 8.488, 9.736], [4.902, 9.755, 2.218], [6.953, 4.996, 1.625], [4.592, 6.986, 5.068], [2.821, 8.008, 0.321], [6.432, 5.412, 6.821], [5.248, 3.375, 8.06], [4.984, 3.608, 2.741], [3.162, 4.438, 4.338], [10.585, 4.069, 0.166], [3.718, 4.961, 6.708], [10.52, 8.702, 2.448], [9.3, 10.274, 0.317], [2.321, 9.968, 2.644], [2.389, 5.748, 10.059], [1.643, 8.557, 8.45], [7.086, 2.035, 1.537], [1.586, 6.615, 6.569], [9.006, 3.173, 4.809], [1.928, 1.294, 1.486], [3.588, 2.279, 5.93], [10.089, 1.549, 6.452], [6.831, 10.283, 0.293], [8.628, 9.663, 5.657], [4.381, 1.808, 0.856], [6.161, 3.078, 5.203], [3.431, 10.533, 10.906], [5.419, 7.727, 0.035], [8.098, 1.257, 10.06], [5.981, 7.571, 2.826], [8.507, 7.706, 4.11], [5.065, 6.08, 8.845], [9.888, 7.883, 7.411]], "Ta": [[1.606, 8.342, 1.894], [1.102, 8.414, 6.505], [1.079, 4.495, 9.588], [2.489, 5.483, 2.802], [5.464, 9.593, 6.828], [3.64, 0.357, 2.07], [4.152, 6.29, 10.671], [8.038, 10.334, 9.468], [9.446, 6.882, 8.996], [9.457, 9.687, 3.928], [0.013, 0.985, 7.939], [7.725, 4.162, 5.669], [6.521, 4.534, 8.739], [2.411, 0.381, 6.008], [2.019, 9.489, 10.022], [9.179, 2.849, 10.448], [5.923, 3.499, 1.169], [4.883, 6.45, 6.85]], "Ti": [[7.552, 6.263, 2.843], [4.56, 2.941, 4.411], [2.949, 1.463, 10.458], [6.236, 8.753, 1.245], [0.723, 2.705, 1.458], [10.714, 2.234, 4.743], [10.161, 6.382, 4.256], [1.908, 4.885, 5.824], [8.136, 0.53, 1.29], [3.505, 2.961, 7.619], [9.552, 8.482, 0.713], [8.438, 7.876, 6.024], [4.647, 8.309, 3.801]]}}, "run_times": ["melt and quench on the learned potential PET-MAD-S 1.6 (with VASP's single points, to correct its pressure), 6 runs (102 atoms): 4,856 to 12,454 s each on 4 vCPUs (AMD EPYC, Intel Xeon).", "r²SCAN+rVV10 relaxation in VASP, 6 runs (102 atoms): 874 to 2,028 s each on 16 vCPUs (AMD EPYC, Intel Xeon).", "r²SCAN response to a field in VASP, 4 runs (102 atoms): 1,545 to 2,918 s each on 16 vCPUs (AMD EPYC, Intel Xeon).", "r²SCAN+rVV10 force constants in VASP, 4 runs (102 atoms): 640 to 1,084 s each on 16 vCPUs (AMD EPYC).", "r²SCAN+rVV10 elastic constants in VASP, 6 runs (102 atoms): 1,020 to 2,391 s each on 16 vCPUs (AMD EPYC, Intel Xeon).", "HSE06 levels in VASP, 4 runs (102 atoms): 311 to 452 s each on 16 vCPUs (AMD EPYC).", "r²SCAN optical spectrum in VASP, 4 runs (102 atoms): 550 to 1,140 s each on 16 vCPUs (AMD EPYC, Intel Xeon)."]}